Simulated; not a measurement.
{"formula": "KN5", "space_group": "Pnma", "property": "Bader charges", "method": {"name": "r²SCAN, with Bader's analysis of the density", "program": "our DFT code", "known_error": "In our tests on over 100 crystals, our DFT code's and VASP's mean charges of an element differed by 0.01 e in the median, and by about 0.3 e at most, in perchlorates, where our DFT code's match a calculation with all the electrons."}, "notes": ["A Bader charge is not an oxidation state: in a salt it's usually smaller, and in an alloy it also counts how the atoms share the space.", "Our own script averages the atoms' charges, and gives any maximum of the density on a bond between two like atoms of a non-metal or metalloid to those atoms.", "The remaining notes are on the crystal's structure and ground state.", "One of its competing phases is an azide, and r²SCAN makes azides too stable beside N₂. So an azide can seem stable though the real one would release energy by giving off N₂.", "The gap in r²SCAN is typically 20 to 30% too narrow, by our tests."], "structure": {"cell": {"a": 7.902, "b": 6.351, "c": 7.333}, "sites": [["K", "4c", 0.0684, 0.25, 0.1545], ["N", "4c", 0.2254, 0.25, 0.5251], ["N", "8d", 0.0935, 0.1462, 0.7622], ["N", "8d", 0.1752, 0.0818, 0.6162]], "relaxed_in": "r²SCAN", "starting_structure": "a measured one from the Crystallography Open Database"}, "values": {"mean_charges_e": {"K": 0.89, "N": -0.18}, "mean_basin_volumes_Å3": {"K": 20.5, "N": 14.0}}, "ground_state": {"method": "r²SCAN", "program": "our DFT code", "energy_above_hull_meV_per_atom": 125, "magnetic_order": "none"}, "run_times": {"this_property": ["Our DFT code, r²SCAN single point with Bader charges (24 atoms, 120 k-points): 8 s on 16 vCPUs (AMD EPYC)."]}}